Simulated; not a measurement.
{"formula": "SrRh2Ga2", "space_group": "Fddd", "property": "orbital make-up of the electronic states", "method": {"name": "r²SCAN, with Löwdin's projections of the states", "program": "our DFT code", "known_error": "In our tests on 61 crystals, our DFT code and VASP agreed within 0.05 eV on a centre and 1 point on a share nine times in ten, but another choice of orbitals often changes a share by 10 to 60% of itself, and typically moves a centre by 0.1 eV, or by 0.3 for an early metal's d and 0.7 for a metal's p."}, "notes": ["Our DFT code projects the states on free atoms' orbitals, made orthogonal by Löwdin's method, and our own script averages over energy, so counts and shares are approximate.", "A shell's centre is the mean energy of the middle 80% of its filled states, over all its element's atoms, and its marks are the means around their 10% and 90% points. Its count includes its share of the bonds, so a formally empty shell has one too.", "Energies are from the Fermi level, and states are counted down to −12 eV, or −17 for Ga 4s and Ga 4p. A shell may have gaps between its marks, so its centre is a mean and needn't be a level. Weight in a distant band can pull a mark far out, and the centre too.", "Densities of states are of both spins, and are converged to about 5%, except beside narrow peaks and in dips. Those at the Fermi level are averaged over about 0.1 eV, so beside a steep edge they take in its tail.", "The rest of the states lies in shells that aren't named, such as most elements' outer s, or in no orbital, as between the atoms. Most metals' empty p shells aren't projected on, so their neighbours' counts and shares take in part of that weight.", "The empty d shell of Sr is projected on for the shares, and not for the counts.", "The d shell of Sr is wide enough to take in part of the neighbours' states, so its weight at the Fermi level can be too high."], "caution": "The crystal's structure or ground state is in some doubt; see the notes after the results.", "structure": {"origin_choice": 2, "cell": {"a": 5.787, "b": 10.506, "c": 13.391}, "sites": [["Sr", "8a", 0.125, 0.125, 0.125], ["Rh", "16g", 0.125, 0.125, 0.5082], ["Ga", "16f", 0.125, 0.4447, 0.125]], "relaxed_in": "r²SCAN", "starting_structure": "a calculated one from the Materials Project"}, "values": {"filled_shells": {"Rh 4d": {"electrons_per_atom": 8.5, "centre_eV": -2.36, "lower_mark_eV": -4.1, "upper_mark_eV": -1.3}, "Ga 4s": {"electrons_per_atom": 1.3, "centre_eV": -6.59, "lower_mark_eV": -7.9, "upper_mark_eV": -3.0}, "Ga 4p": {"electrons_per_atom": 2.1, "centre_eV": -2.69, "lower_mark_eV": -5.1, "upper_mark_eV": -0.6}}, "states_at_the_fermi_level_per_eV_per_atom": 0.017, "mean_states_per_eV_per_atom_in_ranges_from_the_fermi_level": {"−1.5 to 0 eV": 0.54, "−0.3 to 0 eV": 0.075, "0 to 0.3 eV": 0.25, "0 to 1.5 eV": 0.45}, "shares_at_the_fermi_level_percent": {"Rh 4d": 37, "Ga 4p": 31, "Sr 4d": 15, "Ga 4s": 7, "the rest": 11}, "states_at_the_fermi_level_per_eV_per_atom_of_its_element": {"Sr 4d": 0.012, "Rh 4d": 0.015, "Ga 4s": 0.003, "Ga 4p": 0.013}}, "ground_state": {"method": "r²SCAN", "program": "our DFT code", "energy_above_hull_meV_per_atom": 0, "magnetic_order": "none"}, "notes_on_the_results": {"notes": ["Within 1.5 eV of the Fermi level the density of states, per eV and atom and averaged over about 0.1 eV, is highest (1.36) at the lower end of that range. Within 1.5 eV of the Fermi level it is lowest (0.010) at −0.05 eV.", "The remaining notes are on the crystal's structure and ground state.", "The ground state's bands, in r²SCAN, touch or overlap only slightly, and that functional can close a real gap."]}, "run_times": {"this_property": ["Our DFT code, r²SCAN single point with density of states, 2 runs (10 atoms, 6×6×6 k-mesh, 14×14×14 k-mesh for the density of states): 43 to 58 s each on 16 vCPUs.", "Of these, the runs added for the analysis of the shells used 15 vCPU-minutes.", "Of these, the runs added for the analysis of the Fermi level used 11 vCPU-minutes."]}}